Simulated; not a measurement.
{"formula": "Ca2PtZn6", "space_group": "P-3m1", "property": "optical response and colour of a metal", "method": {"name": "r²SCAN", "program": "dft", "known_error": "In our tests on 21 metals, its reflectance near 633 nm missed the measured one by 4 percentage points in the median, but by 19 to 28 in copper, TiN and AuAl₂, and in an earlier test by 38 in VN."}, "notes": ["The spectrum is that of independent particles, without local fields or spin–orbit coupling. The free electrons' damping isn't calculated, but taken as 0.1 eV. The transitions between bands are smeared by 0.1 eV, and their lifetimes, which would smooth peaks and dips, are left out.", "A reflectance is a flat surface's at normal incidence, and the colour is that of its mirror reflection in daylight. They and ε are means over polarisations. The film is free-standing and has that mean ε, and the sunlight is AM1.5G. The sphere is far smaller than the wavelength, and a value for a range is a mean over photon energy.", "The lowest plasmon is taken as the first energy at which ε₁ rises through zero with an ε₂ under 2, or under 5 if that zero is sharp. The strongest peak of energy loss can lie far higher. Over 8 eV ε₁ often grazes zero, so the plasmon can be many eV wide, and another zero could have counted. Its energy hasn't been tested against measurement."], "values": {"unscreened_plasma_energy_of_free_electrons_eV": 4.94, "least_unscreened_plasma_energy_over_polarisations_eV": 4.77, "polarisation_of_plasmon_and_onset": "none, as they are those of the mean ε", "lowest_plasmon_eV": 11.67, "interband_onset_eV": null, "reflectance_percent": {"450 nm": 68, "550 nm": 72, "633 nm": 75, "650 nm": 75}, "permittivity_at_633_nm": {"ε1": -18, "ε2": 17}, "interband_ε2": {"0.5 eV": 114, "0.75 eV": 57, "1 eV": 41, "1.25 eV": 32, "1.5 eV": 30, "2 eV": 16, "3 eV": 7.0, "5 eV": 4.4}, "plasmonic_quality_−ε1/ε2_at_633_nm": 1.1, "colour_CIELAB": {"L*": 88, "a*": 0, "b*": 4, "C*": 4}, "sunlight_absorbed_by_an_opaque_piece_percent": 27, "daylight_through_a_10_nm_film_percent": 26, "width_of_hyperbolic_range_eV": 0.0, "absorption_of_a_small_sphere_in_water_um2_per_um3": {"400 to 700 nm": 19, "700 to 1350 nm": 3.6}, "mean_interband_ε2_from_800_to_2500_nm": 48}, "structure": {"cell": {"a": 5.578, "c": 5.973}, "sites": [["Ca", "2d", "1/3", "2/3", 0.1348], ["Pt", "1a", 0, 0, 0], ["Zn", "6i", 0.1747, 0.8253, 0.6645]], "relaxed_in": "r²SCAN", "starting_structure": "a calculated one from the Alexandria database"}, "ground_state": {"method": "r²SCAN", "program": "dft", "energy_above_hull_meV_per_atom": 39, "magnetic_order": "none"}, "notes_on_the_results": {"notes": ["The free electrons' plasma energy is 4.94 eV (5.0 across c and 4.8 along c). With the transitions between bands, the lowest plasmon lies at 11.67 eV, where the mean ε₁ rises through zero and ε₂, with the free electrons' part, is 0.95.", "The mean ε₂ of the transitions between bands is already over 1 at 0.3 eV, the lowest energy that is looked at, so no onset is given. A clear window, in which it stays under 1 just above the plasmon, is looked for only where the plasmon lies under 5 eV.", "At 633 nm, by axis, ε is −14 + 19i across c and −26 + 13i along c. Depending on the polarisation, it reflects 70% across c and 84% along c, a contrast of 14 points.", "The absorption of a small sphere of it in water has no strong, clear peak between 0.5 and 5 eV, but rises to 119 μm² per μm³ by 5 eV. The sphere's plasmon needs ε₁ near −3.5 and a small ε₂."]}, "run_times": {"this_property": ["r²SCAN single point with independent-particle optics (9 atoms, 486 k-points, 121 bands, k·p interpolation between the k-points): 69 s on 4 vCPUs (AMD EPYC)."]}}